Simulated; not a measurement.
{"formula": "ZrNiPtAl", "space_group": "F-43m", "property": "Bader charges", "method": {"name": "r²SCAN, with Bader's analysis of the density", "program": "our DFT code", "known_error": "In our tests on over 100 crystals, our DFT code's and VASP's mean charges of an element differed by 0.01 e in the median, and by about 0.3 e at most, in perchlorates, where our DFT code's match a calculation with all the electrons."}, "notes": ["A Bader charge is not an oxidation state: in a salt it's usually smaller, and in an alloy it also counts how the atoms share the space.", "Our own script averages the atoms' charges, and gives any maximum of the density on a bond between two like atoms of a non-metal or metalloid to those atoms.", "Electrons between the atoms, as in an electride, count as an atom's unless the density has a maximum there.", "The values leave out spin–orbit coupling."], "values": {"mean_charges_e": {"Zr": 1.72, "Ni": -0.79, "Pt": -2.42, "Al": 1.5}, "mean_basin_volumes_Å3": {"Zr": 12.4, "Ni": 15.6, "Pt": 25.7, "Al": 8.4}}, "structure": {"cell": {"a": 6.287}, "sites": [["Zr", "4a", 0, 0, 0], ["Ni", "4c", 0.25, 0.25, 0.25], ["Pt", "4d", 0.75, 0.75, 0.75], ["Al", "4b", 0.5, 0.5, 0.5]], "relaxed_in": "r²SCAN", "starting_structure": "a calculated one from the Open Quantum Materials Database"}, "ground_state": {"method": "r²SCAN", "program": "our DFT code", "energy_above_hull_meV_per_atom": 102, "magnetic_order": "none"}, "run_times": {"this_property": ["Our DFT code, r²SCAN single point with Bader charges (4 atoms, 15×15×15 k-mesh): 18 s on 4 vCPUs (Intel Xeon)."]}}